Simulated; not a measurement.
{"formula": "Dy3Tl5", "space_group": "Cmcm", "property": "orbital make-up of the electronic states", "method": {"name": "r²SCAN, with Löwdin's projections of the states", "program": "our DFT code", "known_error": "In our tests on 61 crystals, our DFT code and VASP agreed within 0.05 eV on a centre and 1 point on a share nine times in ten, but another choice of orbitals often changes a share by 10 to 60% of itself, and typically moves a centre by 0.1 eV, or by 0.3 for an early metal's d and 0.7 for a metal's p."}, "notes": ["Our DFT code projects the states on free atoms' orbitals, made orthogonal by Löwdin's method, and our own script averages over energy, so counts and shares are approximate.", "A shell's centre is the mean energy of the middle 80% of its filled states, over all its element's atoms, and its marks are the means around their 10% and 90% points. Its count includes its share of the bonds, so a formally empty shell has one too.", "Energies are from the Fermi level, and states are counted down to −17 eV. A shell may have gaps between its marks, so its centre is a mean and needn't be a level. Weight in a distant band can pull a mark far out, and the centre too.", "Densities of states are of both spins, and are converged to about 5%, except beside narrow peaks and in dips. Those at the Fermi level are averaged over about 0.1 eV, so beside a steep edge they take in its tail.", "The rest of the states lies in shells that aren't named, such as most elements' outer s, or in no orbital, as between the atoms. Most metals' empty p shells aren't projected on, so their neighbours' counts and shares take in part of that weight.", "The d shell of Dy is wide enough to take in part of the neighbours' states, so its weight in the filled states and at the Fermi level can be too high.", "These states are calculated without spin–orbit coupling, which would split Tl 6p.", "The remaining notes are on the crystal's structure and ground state.", "Dy is calculated as trivalent, with its 4f electrons held in the core, so their moment and levels are left out. Its PAW file is pslibrary's, regenerated with an added f projector that was set by agreement with VASP.", "The ground state's values with spin–orbit coupling are our DFT code's without it, plus the changes that VASP finds in r²SCAN, since our DFT code can't add it with our PAW files that hold 4f electrons in the core."], "structure": {"cell": {"a": 9.99, "b": 8.086, "c": 10.445}, "sites": [["Dy", "4c", 0, 0.1166, 0.25], ["Dy", "8e", 0.2951, 0, 0], ["Tl", "4c", 0, 0.5042, 0.25], ["Tl", "8f", 0, 0.1963, 0.5381], ["Tl", "8g", 0.2206, 0.7926, 0.25]], "relaxed_in": "r²SCAN", "starting_structure": "a calculated one from the Materials Project"}, "values": {"filled_shells": {"Dy 5d": {"electrons_per_atom": 2.1, "centre_eV": -2.11, "lower_mark_eV": -7.5, "upper_mark_eV": -0.3}, "Tl 6s": {"electrons_per_atom": 1.3, "centre_eV": -6.74, "lower_mark_eV": -9.3, "upper_mark_eV": -3.5}, "Tl 6p": {"electrons_per_atom": 2.0, "centre_eV": -2.57, "lower_mark_eV": -7.6, "upper_mark_eV": -0.6}}, "states_at_the_fermi_level_per_eV_per_atom": 0.48, "mean_states_per_eV_per_atom_in_ranges_from_the_fermi_level": {"−1.5 to 0 eV": 0.62, "−0.3 to 0 eV": 0.52, "0 to 0.3 eV": 0.48, "0 to 1.5 eV": 0.5}, "shares_at_the_fermi_level_percent": {"Dy 5d": 55, "Tl 6p": 36, "Tl 6s": 5, "the rest": 4}, "states_at_the_fermi_level_per_eV_per_atom_of_its_element": {"Dy 5d": 0.7, "Tl 6s": 0.035, "Tl 6p": 0.28}}, "ground_state": {"method": "r²SCAN", "program": "our DFT code", "energy_above_hull_meV_per_atom": 0, "magnetic_order_without_4f_moments": "none"}, "notes_on_the_results": {"notes": ["Within 1.5 eV of the Fermi level the density of states, per eV and atom and averaged over about 0.1 eV, is highest (0.82) at −1.45 eV. It stays above half of that from −1.98 to +0.28 eV, which reaches beyond those 1.5 eV. Within 1.5 eV of the Fermi level it is lowest (0.40) at +0.30 eV."]}, "run_times": {"this_property": ["Our DFT code, r²SCAN single point with density of states (16 atoms, 144 k-points, 847-point k-mesh for the density of states): 56 s on 16 vCPUs (AMD EPYC)."]}}